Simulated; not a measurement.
{"formula": "CuAu4Ga2", "space_group": "R-3m", "property": "orbital make-up of the electronic states", "method": {"name": "r²SCAN, with Löwdin's projections of the states", "program": "our DFT code", "known_error": "In our tests on 61 crystals, our DFT code and VASP agreed within 0.05 eV on a centre and 1 point on a share nine times in ten, but another choice of orbitals often changes a share by 10 to 60% of itself, and typically moves a centre by 0.1 eV, or by 0.3 for an early metal's d and 0.7 for a metal's p."}, "notes": ["Our DFT code projects the states on free atoms' orbitals, made orthogonal by Löwdin's method, and our own script averages over energy, so counts and shares are approximate.", "A shell's centre is the mean energy of the middle 80% of its filled states, over all its element's atoms, and its marks are the means around their 10% and 90% points. Its count includes its share of the bonds, so a formally empty shell has one too.", "Energies are from the Fermi level, and states are counted down to −12 eV, or −17 for Ga 4s and Ga 4p. A shell may have gaps between its marks, so its centre is a mean and needn't be a level. Weight in a distant band can pull a mark far out, and the centre too.", "Densities of states are of both spins, and are converged to about 5%, except beside narrow peaks and in dips. Those at the Fermi level are averaged over about 0.1 eV, so beside a steep edge they take in its tail.", "The rest of the states lies in shells that aren't named, such as most elements' outer s, or in no orbital, as between the atoms. Most metals' empty p shells aren't projected on, so their neighbours' counts and shares take in part of that weight.", "These states are calculated without spin–orbit coupling, which would split Au 5d."], "structure": {"cell": {"a": 4.378, "c": 21.305}, "sites": [["Cu", "3a", 0, 0, 0], ["Au", "6c", 0, 0, 0.1265], ["Au", "6c", 0, 0, 0.3782], ["Ga", "6c", 0, 0, 0.2484]], "relaxed_in": "r²SCAN", "starting_structure": "a calculated one from the Alexandria database"}, "values": {"filled_shells": {"Cu 3d": {"electrons_per_atom": 9.8, "centre_eV": -2.79, "lower_mark_eV": -4.8, "upper_mark_eV": -2.1}, "Au 5d": {"electrons_per_atom": 9.6, "centre_eV": -4.99, "lower_mark_eV": -6.5, "upper_mark_eV": -3.1}, "Ga 4s": {"electrons_per_atom": 1.4, "centre_eV": -7.26, "lower_mark_eV": -9.8, "upper_mark_eV": -1.4}, "Ga 4p": {"electrons_per_atom": 2.6, "centre_eV": -4.17, "lower_mark_eV": -7.5, "upper_mark_eV": -0.6}}, "states_at_the_fermi_level_per_eV_per_atom": 0.3, "mean_states_per_eV_per_atom_in_ranges_from_the_fermi_level": {"−1.5 to 0 eV": 0.33, "−0.3 to 0 eV": 0.29, "0 to 0.3 eV": 0.29, "0 to 1.5 eV": 0.27}, "shares_at_the_fermi_level_percent": {"Ga 4p": 38, "Au 5d": 19, "Ga 4s": 12, "Cu 3d": 6, "the rest": 25}, "states_at_the_fermi_level_per_eV_per_atom_of_its_element": {"Cu 3d": 0.12, "Au 5d": 0.1, "Ga 4s": 0.12, "Ga 4p": 0.4}}, "ground_state": {"method": "r²SCAN", "program": "our DFT code", "energy_above_hull_meV_per_atom": 44, "magnetic_order": "none"}, "notes_on_the_results": {"notes": ["Within 1.5 eV of the Fermi level the density of states, per eV and atom and averaged over about 0.1 eV, is highest (0.40) at −1.35 eV. Within 1.5 eV of the Fermi level it is lowest (0.26) at +1.40 eV."]}, "run_times": {"this_property": ["Our DFT code, r²SCAN single point with density of states (7 atoms, 10×10×10 k-mesh, 18×18×18 k-mesh for the density of states): 27 s on 16 vCPUs (AMD EPYC)."]}}